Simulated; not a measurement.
{"formula": "Ta3MoCo2", "space_group": "Fmm2", "property": "relaxed structure and formation energy", "method": {"name": "r²SCAN", "program": "our DFT code", "known_error": "On alloys and other crystals with few anions or none in our tests, it missed measured formation enthalpies by 0.05 eV per atom and volumes by 1.5% on average. Its competing phases and elements may have used any of our builds. Put on one zero, their energies agreed within 0.13 meV per atom in nine of ten, but about one magnetic run in fifty ended in another state."}, "notes": ["A learned potential took the relaxation's first steps, and DFT finished it. No distortion of lower symmetry was looked for, except any that an order of spins or orbitals brings, so the crystal may be unstable against one.", "The values with spin–orbit coupling rest on a further run, with no atom moved. All the others leave it out. In our tests on six compounds, our DFT code and VASP differed by 0.01 eV per atom on average in the coupling's effect on the formation energy.", "The hull is built from a list of measured and predicted phases of these elements, in the same method. Most of those were relaxed by a learned potential and then loosely by DFT, which in a few left the potential's cell as it was.", "In our tests the cohesive energies of 22 transition metals missed by 0.4 eV per atom on average, and a compound carries its elements' errors in proportion.", "The states at the Fermi level are averaged over about 0.1 eV.", "A label such as Ta1 counts that element's sites, in the structure's order.", "The formation energy is relative to bcc Ta, bcc Mo and ferromagnetic fcc Co (lower in r²SCAN than its usual form).", "Our list of phases has no other structure of this formula, so none was compared.", "The relaxed crystal is itself among the listed phases, one from the Materials Project.", "r²SCAN puts the magnetic metals Cr, Fe and Co too low in energy beside many of their compounds, so one that has been made can seem unstable, most of all where that element is among its competing phases. In our tests, the formation energies of CoSb, Co₂P, Zr₂Co, HfCo₂, FeGe, FeSi and Cr₃Si lay about 0.1 to 0.2 eV per atom above measured ones, but those of Pt's alloys with Cr or Fe (CrPt₃, FePt, FePt₃ and Fe₃Pt) lay about as far below."], "values": {"formation_energy_eV_per_atom": -0.119, "energy_above_hull_meV_per_atom": 85, "cohesive_energy_eV_per_atom": 6.61, "band_gap_eV": 0.0, "states_at_fermi_level_per_eV_per_atom": 0.79, "unenhanced_sommerfeld_coefficient_mJ_per_K2_per_mol_of_atoms": 1.87, "density_g_per_cm3": 14.02, "volume_Å3_per_atom": 14.93, "magnetic_order": "none", "formation_energy_with_spin_orbit_eV_per_atom": -0.13, "band_gap_with_spin_orbit_eV": 0.0, "states_at_fermi_level_with_spin_orbit_per_eV_per_atom": 0.76, "dimensions_of_bonding": 3, "is_polar": true, "nearest_neighbours_Å": {"Co–Co": 2.45, "Ta–Co": 2.56, "Mo–Co": 2.6}, "neighbours": {"Ta1": "4 Co at 2.60 Å, 3 Mo (1 at 2.70 and 2 at 2.89 Å) and 8 Ta (4 at 3.12, 2 at 3.20 and 2 at 3.22 Å)", "Ta2": "4 Co at 2.56 Å, 7 Ta at 2.78 to 3.22 Å and 4 Mo (2 at 3.13, 1 at 3.18 and 1 at 3.23 Å)", "Mo": "4 Co at 2.60 Å and 11 Ta at 2.70 to 3.23 Å", "Co": "2 Co at 2.45 Å, 6 Ta (4 at 2.56 and 2 at 2.60 Å) and 2 Mo at 2.60 Å"}, "lowest_mixture_of_other_formulas": [{"formula": "TaCo", "space_group": "Pm-3m", "share_of_atoms": 0.667, "formation_energy_eV_per_atom": -0.207, "structure_is_from": "the Materials Project"}, {"formula": "TaMo", "space_group": "Pm-3m", "share_of_atoms": 0.333, "formation_energy_eV_per_atom": -0.199, "structure_is_from": "OQMD"}], "energy_above_that_mixture_meV_per_atom": 85}, "structure": {"cell": {"a": 4.91, "b": 8.639, "c": 8.449}, "sites": [["Ta", "4a", 0, 0, 0], ["Ta", "8c", 0, 0.1611, 0.3416], ["Mo", "4a", 0, 0, 0.6804], ["Co", "8b", 0.25, 0.25, 0.0915]], "relaxed_in": "r²SCAN", "before_relaxation": {"source": "a calculated one from the Materials Project", "space_group": "Fmm2", "cell": {"a": 4.911, "b": 8.647, "c": 8.452}, "sites": [["Ta", "4a", 0, 0, 0], ["Ta", "8c", 0, 0.1612, 0.3418], ["Mo", "4a", 0, 0, 0.6807], ["Co", "8b", 0.25, 0.25, 0.0915]]}}, "notes_on_the_results": {"notes": ["No lower state came from starting with parallel or opposed spins."]}, "run_times": {"relaxation_and_ground_state": ["Our DFT code, r²SCAN single point, 12 runs: from 8 s (6 atoms, 7×7×7 k-mesh, light settings) to 70 s (12 atoms, 180 k-points, spin-polarised, light settings) on 4 vCPUs, summing to 5.6 min.", "Our DFT code, r²SCAN relaxation (6 atoms, 432 k-points, 5 steps): 3 s on one H100 GPU.", "Our DFT code, r²SCAN single point with band energies (6 atoms, 8×8×8 k-mesh, bands at 365 k-points): 89 s on 4 vCPUs (AMD EPYC 7R43).", "Our DFT code, r²SCAN single point with density of states (6 atoms, 6×6×6 k-mesh, 12×12×12 k-mesh for the density of states): 19 s on 4 vCPUs (Intel Xeon 6975P-C).", "Our DFT code, r²SCAN+SOC single point with density of states (6 atoms, 6×6×6 k-mesh, 12×12×12 k-mesh for the density of states): 4 s on one H100 GPU.", "Together these used 30 vCPU-minutes and 7 s of an H100."]}}